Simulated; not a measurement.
{"formula": "BaZr(BO3)2", "space_group": "R-3", "property": "point defect", "of": {"defect": "Si on B's site"}, "method": {"name": "r²SCAN supercell at one k-point, searched from several starting structures in PBEsol, corrected for its size, and set against HSE06's band edges", "program": "VASP 6.6.1, with our DFT code for the band edges and the permittivity, and pydefect 0.10.1 for the correction"}, "notes": ["Charges from +1 to −1 were calculated, in a supercell of 60 atoms whose images lie 9.7 Å apart. There, at one mean-value k-point, away from Γ, VASP relaxed ten defect structures with PBEsol, and then, with r²SCAN, the best at each charge that the defect held. A relaxation stops, often at its first step in the second functional, once it is predicted to gain under 4 meV more in the first or 8 meV in the second, and that gain is counted. One that runs out of steps may have up to 50 meV left. The size correction (after Kumagai and Oba) uses a static permittivity of 13.1 to 14.2 by axis.", "The remaining notes are on the crystal's structure and ground state.", "The gap in r²SCAN is typically 20 to 30% too narrow, by our tests."], "caution": "Some of these results are doubtful; see the notes after them.", "structure": {"cell": {"a": 5.182, "c": 16.957}, "sites": [["Ba", "3a", 0, 0, 0], ["Zr", "3b", 0, 0, 0.5], ["B", "6c", 0, 0, 0.2384], ["O", "18f", 0.0345, 0.4619, 0.9066]], "relaxed_in": "r²SCAN", "starting_structure": "a calculated one from the Alexandria database"}, "values": {"host_band_gap_eV": 6.05, "stable_charges": [1, 0, -1], "transition_levels": [{"charges": "+1/0", "above_valence_band_eV": 3.6, "below_conduction_band_eV": 2.46}, {"charges": "0/-1", "above_valence_band_eV": 4.04, "below_conduction_band_eV": 2.01}], "formation_energy_with_fermi_level_at_valence_band_top_eV": {"+1": -1.56, "0": 2.04, "-1": 6.08}, "formation_energy_with_fermi_level_in_mid_gap_eV": 1.47, "growth_for_these_energies": {"favours_the_defect": "most", "chemical_potentials_from_elements_at_0_K_eV": {"Si": -0.66, "B": -0.33}, "in_equilibrium_with": ["solid ZrO₂ from the Materials Project", "solid ZrB₂ from the Materials Project", "solid BaSiO₃ from the Materials Project", "solid BaZrSi₂O₇ (structure by analogy)"]}, "unpaired_electrons": {"+1": 0, "0": 1, "-1": 0}, "capture_of_a_carrier": {"charge_before": 0, "captures": "hole", "zero_phonon_line_eV": 3.6, "relaxation_energy_eV": 2.01, "mean_phonon_energy_meV": 53, "huang_rhys_factor": 37.9, "classical_barrier_to_nonradiative_capture_eV": 0.31, "emission_peak_if_radiative_eV": 1.58, "emission_width_at_300_K_eV": 0.88}}, "ground_state": {"method": "r²SCAN", "program": "our DFT code", "energy_above_hull_meV_per_atom": 0, "magnetic_order": "none"}, "notes_on_the_results": {"notes": ["Aligned by the mean electrostatic potential, HSE06's valence-band top lies 0.81 eV below r²SCAN's, and its conduction-band bottom 0.36 eV above r²SCAN's, whose gap is 4.88 eV with the supercell's settings. Unless it is said below, a deep level stays put while those edges move, so its depth changes by that edge's shift.", "At a charge of +1, it has 3 O at 1.56 Å, where B had 3 O at 1.37 Å. At a charge of 0, with one unpaired electron and 41% of the atoms' spin on one Si, it has 3 O at 1.62 Å, where B had 3 O at 1.37 Å, and lies 0.4 Å off the site. At a charge of −1, it has 3 O at 1.68 Å, where B had 3 O at 1.37 Å, and lies 0.5 Å off the site.", "At a charge of 0 the defect can capture a hole from the valence-band top, which frees 3.60 eV. The atoms then move, by 5.5 amu^½ Å in mass-weighted distance, and give 2.01 eV to phonons, so the emission peaks at 1.58 eV. Of that relaxation, 0.51 eV is the correction for the cell's size, mostly for the ions' polarisation beyond it. The motion and its forces are only those within the cell. By the forces that set off that motion, the phonons' mean energy is 53 meV, and so the Huang–Rhys factor is 38. That makes the band 0.77 eV wide at half its height in the cold, and 0.88 eV at 300 K. The two states' parabolas cross 0.31 eV up, which is the classical barrier to capture without light. Any error in HSE06's gap passes into these energies. Stiff modes rule the phonons' mean energy, so the Huang–Rhys factor is a lower bound. The hole is taken from its band's edge, though by this method it first traps itself in this crystal, by 0.74 eV, which would lower the zero-phonon line by as much. In our tests in GaN, this method's emission peaks were 0.15 to 0.9 eV too low.", "O₂ is taken as no richer than at 1000 K and 1 bar, and all else is at 0 K. With the Fermi level less than 1.56 eV above the valence-band top its energy is below zero, so it would form until it had pushed the Fermi level back.", "Only the nearest neighbours are listed, so longer bonds may be left out. HSE06 often makes so wide a gap too narrow, by a few tenths of an eV or, in the widest, by over 2 eV, so levels may lie further from one edge or both than is given, and one just inside the true gap may be missed. The edges' error also passes into the formation energies of charged states, and of those with a shallow or localised carrier.", "Another form of this crystal is 1 meV per atom lower, so this one may be unstable to a distortion that this supercell can't hold."], "on_the_method": {"known_error": "Twenty donors' levels were 0.15 eV from measured ones on average, but the seven deeper than 0.1 eV were 0.4 off and the worst 1.4; formation energies were 0.5 eV off for Schottky and Frenkel pairs, nearly all in halides, and a like calculation of neutral oxygen vacancies was 0.8 eV off."}}, "run_times": {"this_property": ["Our DFT code, r²SCAN single point (10 atoms, 81 k-points): 5 s on 4 vCPUs (Intel Xeon).", "Our DFT code, HSE06 single point with band energies (10 atoms, 50 k-points, bands at 1 k-point): 13 s on 16 vCPUs (Intel Xeon).", "Our DFT code, r²SCAN single point with band energies (10 atoms, 196 k-points, bands at 4 k-points): 8 s on 4 vCPUs (Intel Xeon).", "Our DFT code, r²SCAN DFPT Γ-point phonons, permittivity and Born charges with their ground state (10 atoms, 81 k-points, further k-points of its own for the field's response): 11 s on 16 vCPUs (AMD EPYC).", "pydefect, finite-size charge corrections, 11 runs: 2 to 3 s each on 4 vCPUs (AMD EPYC), summing to 29 s.", "Its runs, timed or not, include those on the perfect crystal, and any on an element, but not those behind its hull of competing phases."]}}